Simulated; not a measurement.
{"material": "amorphous Si₀.₆Zn₀.₄O₀.₉₇N₀.₄₂ on GaN", "family": "amorphous insulators on GaN and silicon carbide", "design": {"channel": "GaN", "host": "Si", "guest": "Zn", "share": 0.4, "nitrogen": 0.3}, "what": "one periodic stack of amorphous Si₀.₆Zn₀.₄O₀.₉₇N₀.₄₂ and GaN(0001), with two interfaces", "formula": "Ga120Zn23H18N146O61Si34", "method": "Quenched from the melt with the learned potential PET-MAD, and partly relaxed in r²SCAN with the channel's inner planes held. The barriers use this stack's line-up, HSE06 edges for the channel, and dielectric-dependent PBE0 edges for the vibrating glass. The channel is two mirrored halves, whose backs are capped with hydrogen and face each other across a gap.", "check_against_measurements": {"summary": "Barriers for holes were compared with 18 photoemission values from three groups, mostly of simple oxides on GaN. A change of insulator within one group's values was 0.63 eV off, against 1.03 eV for predicting no change, but among the metal oxides alone it was hardly better than predicting no change. Barriers for electrons failed the same check (1.6 eV off, no better than no change), and oxynitrides, the interface's own dipole and the other properties are unchecked.", "properties": {"barrier for holes": {"bar": "missed, with an error in a change of 0.63 eV, where 0.5 was allowed and predicting no change gives 1.03", "least_change_taken_as_resolved": "0.65 eV"}}, "failed": {"barrier for electrons": "an error in a change of 1.63 eV, against a bar of 0.50 and 1.60 for predicting no change"}}, "known_limit": "Against 12 measured cases on GaN and SiC, ten of this method's conduction edges were within about 0.8 eV, as often high as low. MgO's was about 3 eV too low, and that of an oxide of Al and Ti 1.5 eV too high. So a change in the barrier for electrons between insulators was no better than predicting none.", "caveats": ["By our own rule, a cell is partly crystallised if its cations' strongest Bragg peak is over half a perfect crystal's. Glassy ones have 0.15 to 0.4 of it, and some lie between.", "The hybrid's gaps of these glasses can miss those of real films by about 2 eV either way. Silica's is 9.9 eV against a measured 8.9 (Afanas'ev and Stesmans, 2000), and MgO's barriers on GaN are 2.3 eV for holes and 0.1 for electrons, against a measured 1.2 and 2.8 (Supardan and colleagues, 2019)."], "against_photoemission": "This very pair wasn't compared. In the check's SiO₂ on GaN, the barrier for holes is within 0.1 eV of the median of 2 series of measurements (whose values span 1.2 eV). Nitrogen moves the valence edge, and this design may miss by another amount.", "quench_ps": 14.1, "partly_crystallised": false, "strongest_bragg_peak_of_the_cations": 0.173, "barriers_ev": {"electrons": 1.901, "holes": 0.31}, "r2scan_gap_at_one_k_point_ev": 1.162, "largest_force_left_ev_angstrom": 0.035, "structure_from_learned_potential": {"lattice_angstrom": [[9.567, 5.524, 0.0], [-9.567, 5.524, 0.0], [0.0, 0.0, 48.471]], "sites_fractional": [["Ga", 0.9998, 0.5075, 0.5828], ["Ga", 0.158, 0.837, 0.5808], ["Ga", 0.9988, 0.0044, 0.5765], ["Ga", 0.1642, 0.3374, 0.5767], ["Ga", 0.3329, 0.6766, 0.5767], ["Ga", 0.3357, 0.1719, 0.5788], ["Ga", 0.5006, 0.5107, 0.5771], ["Ga", 0.6619, 0.8373, 0.5767], ["Ga", 0.5028, 0.0028, 0.5774], ["Ga", 0.6677, 0.3412, 0.5755], ["Ga", 0.8288, 0.6767, 0.5795], ["Ga", 0.8359, 0.174, 0.5787], ["N", 0.1606, 0.6731, 0.566], ["N", 0.3328, 0.0037, 0.5681], ["N", 0.1695, 0.1697, 0.566], ["N", 0.3305, 0.5036, 0.5651], ["N", 0.501, 0.8403, 0.5629], ["N", 0.4959, 0.3371, 0.5651], ["N", 0.665, 0.6741, 0.5636], ["N", 0.8318, 0.0056, 0.5659], ["N", 0.6694, 0.1727, 0.5657], ["N", 0.8352, 0.5105, 0.5669], ["N", 0.9964, 0.8383, 0.5643], ["N", 0.9979, 0.3402, 0.5654], ["Ga", 0.1647, 0.6671, 0.5259], ["Ga", 0.3324, 0.9994, 0.5258], ["Ga", 0.1674, 0.167, 0.5248], ["Ga", 0.3333, 0.5008, 0.5248], ["Ga", 0.5001, 0.8336, 0.5239], ["Ga", 0.499, 0.3337, 0.5246], ["Ga", 0.6673, 0.6676, 0.5243], ["Ga", 0.8327, 0.0005, 0.5249], ["Ga", 0.6674, 0.1669, 0.5249], ["Ga", 0.8358, 0.503, 0.5259], ["Ga", 0.9995, 0.833, 0.5248], ["Ga", 0.9992, 0.3351, 0.5253], ["N", 0.0, 0.5, 0.5121], ["N", 0.1667, 0.8333, 0.5121], ["N", 0.0, 0.0, 0.5121], ["N", 0.1667, 0.3333, 0.5121], ["N", 0.3333, 0.6667, 0.5121], ["N", 0.3333, 0.1667, 0.5121], ["N", 0.5, 0.5, 0.5121], ["N", 0.6667, 0.8333, 0.5121], ["N", 0.5, 0.0, 0.5121], ["N", 0.6667, 0.3333, 0.5121], ["N", 0.8333, 0.6667, 0.5121], ["N", 0.8333, 0.1667, 0.5121], ["Ga", 0.0, 0.5, 0.4717], ["Ga", 0.1667, 0.8333, 0.4717], ["Ga", 0.0, 0.0, 0.4717], ["Ga", 0.1667, 0.3333, 0.4717], ["Ga", 0.3333, 0.6667, 0.4717], ["Ga", 0.3333, 0.1667, 0.4717], ["Ga", 0.5, 0.5, 0.4717], ["Ga", 0.6667, 0.8333, 0.4717], ["Ga", 0.5, 0.0, 0.4717], ["Ga", 0.6667, 0.3333, 0.4717], ["Ga", 0.8333, 0.6667, 0.4717], ["Ga", 0.8333, 0.1667, 0.4717], ["N", 0.1667, 0.6667, 0.4585], ["N", 0.3333, 1.0, 0.4585], ["N", 0.1667, 0.1667, 0.4585], ["N", 0.3333, 0.5, 0.4585], ["N", 0.5, 0.8333, 0.4585], ["N", 0.5, 0.3333, 0.4585], ["N", 0.6667, 0.6667, 0.4585], ["N", 0.8333, 1.0, 0.4585], ["N", 0.6667, 0.1667, 0.4585], ["N", 0.8333, 0.5, 0.4585], ["N", 0.0, 0.8333, 0.4585], ["N", 1.0, 0.3333, 0.4585], ["Ga", 0.1667, 0.6667, 0.4181], ["Ga", 0.3333, 1.0, 0.4181], ["Ga", 0.1667, 0.1667, 0.4181], ["Ga", 0.3333, 0.5, 0.4181], ["Ga", 0.5, 0.8333, 0.4181], ["Ga", 0.5, 0.3333, 0.4181], ["Ga", 0.6667, 0.6667, 0.4181], ["Ga", 0.8333, 1.0, 0.4181], ["Ga", 0.6667, 0.1667, 0.4181], ["Ga", 0.8333, 0.5, 0.4181], ["Ga", 0.0, 0.8333, 0.4181], ["Ga", 1.0, 0.3333, 0.4181], ["N", 0.0, 0.5, 0.4049], ["N", 0.1667, 0.8333, 0.4049], ["N", 0.0, 0.0, 0.4049], ["N", 0.1667, 0.3333, 0.4049], ["N", 0.3333, 0.6667, 0.4049], ["N", 0.3333, 0.1667, 0.4049], ["N", 0.5, 0.5, 0.4049], ["N", 0.6667, 0.8333, 0.4049], ["N", 0.5, 0.0, 0.4049], ["N", 0.6667, 0.3333, 0.4049], ["N", 0.8333, 0.6667, 0.4049], ["N", 0.8333, 0.1667, 0.4049], ["Ga", 0.0, 0.5, 0.3645], ["Ga", 0.1667, 0.8333, 0.3645], ["Ga", 0.0, 0.0, 0.3645], ["Ga", 0.1667, 0.3333, 0.3645], ["Ga", 0.3333, 0.6667, 0.3645], ["Ga", 0.3333, 0.1667, 0.3645], ["Ga", 0.5, 0.5, 0.3645], ["Ga", 0.6667, 0.8333, 0.3645], ["Ga", 0.5, 0.0, 0.3645], ["Ga", 0.6667, 0.3333, 0.3645], ["Ga", 0.8333, 0.6667, 0.3645], ["Ga", 0.8333, 0.1667, 0.3645], ["N", 0.1667, 0.6667, 0.3513], ["N", 0.3333, 1.0, 0.3513], ["N", 0.1667, 0.1667, 0.3513], ["N", 0.3333, 0.5, 0.3513], ["N", 0.5, 0.8333, 0.3513], ["N", 0.5, 0.3333, 0.3513], ["N", 0.6667, 0.6667, 0.3513], ["N", 0.8333, 1.0, 0.3513], ["N", 0.6667, 0.1667, 0.3513], ["N", 0.8333, 0.5, 0.3513], ["N", 0.0, 0.8333, 0.3513], ["N", 1.0, 0.3333, 0.3513], ["H", 0.3333, 1.0, 0.3303], ["H", 0.1667, 0.1667, 0.3303], ["H", 0.3333, 0.5, 0.3303], ["H", 0.5, 0.8333, 0.3303], ["H", 0.6667, 0.6667, 0.3303], ["H", 0.6667, 0.1667, 0.3303], ["H", 0.8333, 0.5, 0.3303], ["H", 0.0, 0.8333, 0.3303], ["H", 1.0, 0.3333, 0.3303], ["Ga", 0.9975, 0.4944, 0.9984], ["Ga", 0.1687, 0.8326, 0.0013], ["Ga", 0.0012, 0.0013, 0.9993], ["Ga", 0.1711, 0.3443, 0.9992], ["Ga", 0.3374, 0.6615, 0.0035], ["Ga", 0.336, 0.1657, 0.0067], ["Ga", 0.5148, 0.4937, 0.9966], ["Ga", 0.6566, 0.8228, 0.0022], ["Ga", 0.506, 0.9967, 0.9984], ["Ga", 0.6719, 0.3228, 0.9991], ["Ga", 0.8397, 0.6675, 0.9994], ["Ga", 0.8369, 0.1625, 0.9983], ["N", 0.1676, 0.662, 0.0124], ["N", 0.3394, 0.9994, 0.0131], ["N", 0.1708, 0.173, 0.0126], ["N", 0.3471, 0.4985, 0.0126], ["N", 0.4953, 0.8317, 0.0155], ["N", 0.5062, 0.3285, 0.0135], ["N", 0.6712, 0.6629, 0.0128], ["N", 0.829, 0.9919, 0.0125], ["N", 0.6707, 0.159, 0.0138], ["N", 0.8323, 0.4967, 0.013], ["N", 0.0042, 0.8372, 0.0133], ["N", 0.0001, 0.3305, 0.013], ["Ga", 0.1658, 0.6651, 0.0535], ["Ga", 0.335, 0.9987, 0.0541], ["Ga", 0.1657, 0.1677, 0.0539], ["Ga", 0.3358, 0.4989, 0.0534], ["Ga", 0.4999, 0.8343, 0.0548], ["Ga", 0.503, 0.3351, 0.054], ["Ga", 0.6674, 0.6655, 0.0532], ["Ga", 0.8325, 0.9996, 0.0531], ["Ga", 0.6674, 0.1657, 0.0533], ["Ga", 0.833, 0.4994, 0.053], ["Ga", 0.9996, 0.8338, 0.0535], ["Ga", 0.9991, 0.3328, 0.0531], ["N", 0.0, 0.5, 0.0668], ["N", 0.1667, 0.8333, 0.0668], ["N", 0.0, 0.0, 0.0668], ["N", 0.1667, 0.3333, 0.0668], ["N", 0.3333, 0.6667, 0.0668], ["N", 0.3333, 0.1667, 0.0668], ["N", 0.5, 0.5, 0.0668], ["N", 0.6667, 0.8333, 0.0668], ["N", 0.5, 0.0, 0.0668], ["N", 0.6667, 0.3333, 0.0668], ["N", 0.8333, 0.6667, 0.0668], ["N", 0.8333, 0.1667, 0.0668], ["Ga", 0.0, 0.5, 0.1072], ["Ga", 0.1667, 0.8333, 0.1072], ["Ga", 0.0, 0.0, 0.1072], ["Ga", 0.1667, 0.3333, 0.1072], ["Ga", 0.3333, 0.6667, 0.1072], ["Ga", 0.3333, 0.1667, 0.1072], ["Ga", 0.5, 0.5, 0.1072], ["Ga", 0.6667, 0.8333, 0.1072], ["Ga", 0.5, 0.0, 0.1072], ["Ga", 0.6667, 0.3333, 0.1072], ["Ga", 0.8333, 0.6667, 0.1072], ["Ga", 0.8333, 0.1667, 0.1072], ["N", 0.1667, 0.6667, 0.1204], ["N", 0.3333, 1.0, 0.1204], ["N", 0.1667, 0.1667, 0.1204], ["N", 0.3333, 0.5, 0.1204], ["N", 0.5, 0.8333, 0.1204], ["N", 0.5, 0.3333, 0.1204], ["N", 0.6667, 0.6667, 0.1204], ["N", 0.8333, 1.0, 0.1204], ["N", 0.6667, 0.1667, 0.1204], ["N", 0.8333, 0.5, 0.1204], ["N", 0.0, 0.8333, 0.1204], ["N", 1.0, 0.3333, 0.1204], ["Ga", 0.1667, 0.6667, 0.1607], ["Ga", 0.3333, 1.0, 0.1607], ["Ga", 0.1667, 0.1667, 0.1607], ["Ga", 0.3333, 0.5, 0.1607], ["Ga", 0.5, 0.8333, 0.1607], ["Ga", 0.5, 0.3333, 0.1607], ["Ga", 0.6667, 0.6667, 0.1607], ["Ga", 0.8333, 1.0, 0.1607], ["Ga", 0.6667, 0.1667, 0.1607], ["Ga", 0.8333, 0.5, 0.1607], ["Ga", 0.0, 0.8333, 0.1607], ["Ga", 1.0, 0.3333, 0.1607], ["N", 0.0, 0.5, 0.174], ["N", 0.1667, 0.8333, 0.174], ["N", 0.0, 0.0, 0.174], ["N", 0.1667, 0.3333, 0.174], ["N", 0.3333, 0.6667, 0.174], ["N", 0.3333, 0.1667, 0.174], ["N", 0.5, 0.5, 0.174], ["N", 0.6667, 0.8333, 0.174], ["N", 0.5, 0.0, 0.174], ["N", 0.6667, 0.3333, 0.174], ["N", 0.8333, 0.6667, 0.174], ["N", 0.8333, 0.1667, 0.174], ["Ga", 0.0, 0.5, 0.2143], ["Ga", 0.1667, 0.8333, 0.2143], ["Ga", 0.0, 0.0, 0.2143], ["Ga", 0.1667, 0.3333, 0.2143], ["Ga", 0.3333, 0.6667, 0.2143], ["Ga", 0.3333, 0.1667, 0.2143], ["Ga", 0.5, 0.5, 0.2143], ["Ga", 0.6667, 0.8333, 0.2143], ["Ga", 0.5, 0.0, 0.2143], ["Ga", 0.6667, 0.3333, 0.2143], ["Ga", 0.8333, 0.6667, 0.2143], ["Ga", 0.8333, 0.1667, 0.2143], ["N", 0.1667, 0.6667, 0.2275], ["N", 0.3333, 1.0, 0.2275], ["N", 0.1667, 0.1667, 0.2275], ["N", 0.3333, 0.5, 0.2275], ["N", 0.5, 0.8333, 0.2275], ["N", 0.5, 0.3333, 0.2275], ["N", 0.6667, 0.6667, 0.2275], ["N", 0.8333, 1.0, 0.2275], ["N", 0.6667, 0.1667, 0.2275], ["N", 0.8333, 0.5, 0.2275], ["N", 0.0, 0.8333, 0.2275], ["N", 1.0, 0.3333, 0.2275], ["H", 0.3333, 1.0, 0.2486], ["H", 0.1667, 0.1667, 0.2486], ["H", 0.3333, 0.5, 0.2486], ["H", 0.5, 0.8333, 0.2486], ["H", 0.6667, 0.6667, 0.2486], ["H", 0.6667, 0.1667, 0.2486], ["H", 0.8333, 0.5, 0.2486], ["H", 0.0, 0.8333, 0.2486], ["H", 1.0, 0.3333, 0.2486], ["O", 0.2654, 0.3312, 0.887], ["O", 0.4235, 0.1358, 0.7559], ["N", 0.5498, 0.526, 0.6148], ["O", 0.1794, 0.8599, 0.9645], ["O", 0.9923, 0.0289, 0.6181], ["Zn", 0.8932, 0.3401, 0.866], ["O", 0.6666, 0.1272, 0.9138], ["O", 0.9687, 0.5109, 0.9617], ["O", 0.5966, 0.035, 0.8045], ["O", 0.0409, 0.2014, 0.6624], ["O", 0.3856, 0.2251, 0.6248], ["Si", 0.1194, 0.3613, 0.6786], ["Zn", 0.6351, 0.1954, 0.8246], ["N", 0.6557, 0.2718, 0.9612], ["O", 0.9428, 0.8528, 0.765], ["Zn", 0.3832, 0.687, 0.7411], ["O", 0.1951, 0.9291, 0.8668], ["Si", 0.1029, 0.2224, 0.7372], ["Zn", 0.3072, 0.1053, 0.7218], ["Zn", 0.1907, 0.8048, 0.7158], ["N", 0.8353, 0.1602, 0.9588], ["O", 0.4883, 0.27, 0.9202], ["O", 0.8531, 0.1703, 0.6194], ["N", 0.9643, 0.8702, 0.6641], ["O", 0.3675, 0.9679, 0.7041], ["Si", 0.6088, 0.368, 0.9418], ["Zn", 0.848, 0.536, 0.8382], ["Si", 0.8799, 0.2618, 0.7612], ["Zn", 0.7571, 0.4888, 0.7859], ["Zn", 0.3646, 0.4474, 0.716], ["O", 0.0917, 0.9186, 0.8112], ["O", 0.5006, 0.1098, 0.6603], ["Si", 0.0017, 0.1791, 0.629], ["Si", 0.4962, 0.3295, 0.819], ["N", 0.541, 0.9791, 0.9596], ["O", 0.1284, 0.7751, 0.7695], ["Zn", 0.2697, 0.9782, 0.8249], ["O", 0.4643, 0.9749, 0.8743], ["O", 0.3737, 0.571, 0.8611], ["Zn", 0.2079, 0.538, 0.6292], ["Zn", 0.529, 0.0469, 0.7684], ["Si", 0.017, 0.8026, 0.7883], ["N", 0.4527, 0.8431, 0.6625], ["N", 0.7082, 0.1701, 0.7498], ["O", 0.8156, 0.8862, 0.7209], ["O", 0.7651, 0.4903, 0.9248], ["N", 0.6748, 0.3923, 0.821], ["O", 0.6282, 0.693, 0.6613], ["Zn", 0.7429, 0.5975, 0.8934], ["O", 0.1156, 0.8791, 0.6156], ["Si", 0.6333, 0.0663, 0.8826], ["O", 0.4267, 0.1639, 0.8263], ["Si", 0.3846, 0.5376, 0.8267], ["Si", 0.4123, 0.1944, 0.6592], ["Zn", 0.404, 0.6857, 0.8939], ["N", 0.1023, 0.0729, 0.7263], ["N", 0.5515, 0.4669, 0.9592], ["Si", 0.6968, 0.4286, 0.6791], ["O", 0.7038, 0.1955, 0.8616], ["O", 0.6974, 0.9633, 0.8767], ["Si", 0.498, 0.8197, 0.9468], ["O", 0.7766, 0.5952, 0.6879], ["Zn", 0.7495, 0.037, 0.7242], ["Si", 0.23, 0.5314, 0.9389], ["Si", 0.488, 0.3057, 0.7577], ["O", 0.2302, 0.4493, 0.8137], ["O", 0.2455, 0.7269, 0.8819], ["Zn", 0.106, 0.5074, 0.7309], ["Si", 0.6769, 0.1381, 0.9478], ["Si", 0.1436, 0.4182, 0.785], ["N", 0.3496, 0.7028, 0.6138], ["O", 0.0073, 0.4134, 0.6747], ["O", 0.9032, 0.6527, 0.8021], ["O", 0.0719, 0.2271, 0.9234], ["O", 0.9055, 0.3967, 0.7373], ["Si", 0.7385, 0.878, 0.8995], ["Si", 0.5403, 0.3818, 0.6273], ["Zn", 0.0791, 0.0416, 0.6839], ["Si", 0.3025, 0.899, 0.8844], ["N", 0.1571, 0.3502, 0.7119], ["N", 0.0532, 0.6855, 0.9202], ["Si", 0.4837, 0.8354, 0.629], ["N", 0.5732, 0.7855, 0.917], ["O", 0.0218, 0.064, 0.9641], ["Si", 0.9416, 0.1109, 0.9428], ["Si", 0.7307, 0.3238, 0.7347], ["O", 0.6261, 0.8128, 0.6164], ["Si", 0.1121, 0.3239, 0.8959], ["N", 0.1298, 0.4828, 0.9081], ["O", 0.4822, 0.644, 0.7135], ["O", 0.868, 0.688, 0.9617], ["N", 0.3106, 0.7154, 0.9434], ["Si", 0.2535, 0.7464, 0.7799], ["Zn", 0.6744, 0.1835, 0.6335], ["Si", 0.9772, 0.8682, 0.6298], ["Zn", 0.6757, 0.7363, 0.6984], ["O", 0.1804, 0.3144, 0.7647], ["Si", 0.6603, 0.6895, 0.6298], ["O", 0.935, 0.1682, 0.7427], ["Zn", 0.5701, 0.6235, 0.939], ["O", 0.5411, 0.5021, 0.8909], ["O", 0.1357, 0.3074, 0.6143], ["Si", 0.081, 0.5974, 0.8931], ["N", 0.2155, 0.5798, 0.7679], ["N", 0.9508, 0.5345, 0.8695], ["N", 0.8159, 0.79, 0.8851], ["O", 0.0145, 0.6512, 0.6672], ["N", 0.0138, 0.7976, 0.7142], ["O", 0.0078, 0.264, 0.8709], ["O", 0.4896, 0.6779, 0.8114], ["O", 0.4533, 0.3513, 0.7872], ["Zn", 0.3747, 0.3473, 0.9256], ["Si", 0.9655, 0.8993, 0.7328], ["Zn", 0.005, 0.8648, 0.8769], ["O", 0.3951, 0.8449, 0.7607], ["O", 0.6421, 0.3263, 0.6135], ["O", 0.2618, 0.4778, 0.6634], ["O", 0.6432, 0.0376, 0.6947], ["N", 0.5412, 0.3687, 0.6625], ["N", 0.4345, 0.4186, 0.8375], ["O", 0.6801, 0.3212, 0.7032], ["Si", 0.4106, 0.4447, 0.8709], ["O", 0.1755, 0.4451, 0.9672], ["Si", 0.9644, 0.4994, 0.6524], ["O", 0.5432, 0.7373, 0.9697], ["Zn", 0.3694, 0.6688, 0.6813], ["N", 0.9691, 0.3384, 0.7888], ["Zn", 0.4992, 0.8498, 0.8138], ["Si", 0.9434, 0.7306, 0.6832], ["O", 0.2952, 0.8041, 0.8113], ["O", 0.2998, 0.9289, 0.9167], ["Si", 0.4892, 0.9823, 0.6829], ["O", 0.2389, 0.6644, 0.7102], ["N", 0.8244, 0.7369, 0.6164], ["O", 0.5452, 0.9947, 0.6147], ["O", 0.8471, 0.9858, 0.9216], ["Si", 0.9132, 0.5945, 0.9435], ["O", 0.4083, 0.3196, 0.7305], ["N", 0.0198, 0.5018, 0.6208], ["O", 0.3598, 0.5148, 0.9277], ["N", 0.6648, 0.4049, 0.7532], ["O", 0.2809, 0.1398, 0.6783], ["Si", 0.2101, 0.7988, 0.9379], ["O", 0.7934, 0.4085, 0.6559]]}, "structure_after_r2scan": {"lattice_angstrom": [[9.567, 5.524, 0.0], [-9.567, 5.524, 0.0], [0.0, 0.0, 48.471]], "sites_fractional": [["Ga", 0.0002, 0.5045, 0.5833], ["Ga", 0.1589, 0.8346, 0.581], ["Ga", 0.9993, 0.0017, 0.5771], ["Ga", 0.1644, 0.3346, 0.5771], ["Ga", 0.3333, 0.6745, 0.5774], ["Ga", 0.3359, 0.1695, 0.5798], ["Ga", 0.5012, 0.5076, 0.5774], ["Ga", 0.6623, 0.8346, 0.5773], ["Ga", 0.5039, 0.0006, 0.5784], ["Ga", 0.6681, 0.3385, 0.576], ["Ga", 0.8294, 0.6745, 0.5796], ["Ga", 0.8367, 0.1715, 0.5794], ["N", 0.161, 0.6707, 0.5662], ["N", 0.3341, 0.0019, 0.5682], ["N", 0.1696, 0.167, 0.5661], ["N", 0.3309, 0.5013, 0.5654], ["N", 0.5019, 0.8386, 0.5633], ["N", 0.4963, 0.3344, 0.5652], ["N", 0.6653, 0.6721, 0.5637], ["N", 0.8324, 0.0032, 0.5662], ["N", 0.6702, 0.1703, 0.566], ["N", 0.8355, 0.5079, 0.5669], ["N", 0.9974, 0.8368, 0.5645], ["N", 0.9983, 0.3374, 0.5656], ["Ga", 0.1646, 0.6668, 0.5262], ["Ga", 0.3328, 0.9995, 0.5262], ["Ga", 0.1676, 0.1668, 0.5252], ["Ga", 0.3332, 0.5005, 0.5252], ["Ga", 0.5002, 0.8336, 0.5242], ["Ga", 0.4988, 0.3333, 0.5249], ["Ga", 0.6673, 0.6675, 0.5245], ["Ga", 0.8327, 0.0003, 0.5253], ["Ga", 0.6675, 0.1666, 0.5253], ["Ga", 0.8358, 0.5027, 0.5261], ["Ga", 0.9996, 0.833, 0.525], ["Ga", 0.9992, 0.3348, 0.5256], ["N", 0.0, 0.5, 0.5121], ["N", 0.1667, 0.8333, 0.5121], ["N", 0.0, 0.0, 0.5121], ["N", 0.1667, 0.3333, 0.5121], ["N", 0.3333, 0.6667, 0.5121], ["N", 0.3333, 0.1667, 0.5121], ["N", 0.5, 0.5, 0.5121], ["N", 0.6667, 0.8333, 0.5121], ["N", 0.5, 0.0, 0.5121], ["N", 0.6667, 0.3333, 0.5121], ["N", 0.8333, 0.6667, 0.5121], ["N", 0.8333, 0.1667, 0.5121], ["Ga", 0.0, 0.5, 0.4717], ["Ga", 0.1667, 0.8333, 0.4717], ["Ga", 0.0, 0.0, 0.4717], ["Ga", 0.1667, 0.3333, 0.4717], ["Ga", 0.3333, 0.6667, 0.4717], ["Ga", 0.3333, 0.1667, 0.4717], ["Ga", 0.5, 0.5, 0.4717], ["Ga", 0.6667, 0.8333, 0.4717], ["Ga", 0.5, 0.0, 0.4717], ["Ga", 0.6667, 0.3333, 0.4717], ["Ga", 0.8333, 0.6667, 0.4717], ["Ga", 0.8333, 0.1667, 0.4717], ["N", 0.1667, 0.6667, 0.4585], ["N", 0.3333, 1.0, 0.4585], ["N", 0.1667, 0.1667, 0.4585], ["N", 0.3333, 0.5, 0.4585], ["N", 0.5, 0.8333, 0.4585], ["N", 0.5, 0.3333, 0.4585], ["N", 0.6667, 0.6667, 0.4585], ["N", 0.8333, 1.0, 0.4585], ["N", 0.6667, 0.1667, 0.4585], ["N", 0.8333, 0.5, 0.4585], ["N", 0.0, 0.8333, 0.4585], ["N", 1.0, 0.3333, 0.4585], ["Ga", 0.1667, 0.6667, 0.4181], ["Ga", 0.3333, 1.0, 0.4181], ["Ga", 0.1667, 0.1667, 0.4181], ["Ga", 0.3333, 0.5, 0.4181], ["Ga", 0.5, 0.8333, 0.4181], ["Ga", 0.5, 0.3333, 0.4181], ["Ga", 0.6667, 0.6667, 0.4181], ["Ga", 0.8333, 1.0, 0.4181], ["Ga", 0.6667, 0.1667, 0.4181], ["Ga", 0.8333, 0.5, 0.4181], ["Ga", 0.0, 0.8333, 0.4181], ["Ga", 1.0, 0.3333, 0.4181], ["N", 0.0, 0.5, 0.4049], ["N", 0.1667, 0.8333, 0.4049], ["N", 0.0, 0.0, 0.4049], ["N", 0.1667, 0.3333, 0.4049], ["N", 0.3333, 0.6667, 0.4049], ["N", 0.3333, 0.1667, 0.4049], ["N", 0.5, 0.5, 0.4049], ["N", 0.6667, 0.8333, 0.4049], ["N", 0.5, 0.0, 0.4049], ["N", 0.6667, 0.3333, 0.4049], ["N", 0.8333, 0.6667, 0.4049], ["N", 0.8333, 0.1667, 0.4049], ["Ga", 0.0, 0.5, 0.3645], ["Ga", 0.1667, 0.8333, 0.3645], ["Ga", 0.0, 0.0, 0.3645], ["Ga", 0.1667, 0.3333, 0.3645], ["Ga", 0.3333, 0.6667, 0.3645], ["Ga", 0.3333, 0.1667, 0.3645], ["Ga", 0.5, 0.5, 0.3645], ["Ga", 0.6667, 0.8333, 0.3645], ["Ga", 0.5, 0.0, 0.3645], ["Ga", 0.6667, 0.3333, 0.3645], ["Ga", 0.8333, 0.6667, 0.3645], ["Ga", 0.8333, 0.1667, 0.3645], ["N", 0.1667, 0.6667, 0.3513], ["N", 0.3333, 1.0, 0.3513], ["N", 0.1667, 0.1667, 0.3513], ["N", 0.3333, 0.5, 0.3513], ["N", 0.5, 0.8333, 0.3513], ["N", 0.5, 0.3333, 0.3513], ["N", 0.6667, 0.6667, 0.3513], ["N", 0.8333, 1.0, 0.3513], ["N", 0.6667, 0.1667, 0.3513], ["N", 0.8333, 0.5, 0.3513], ["N", 0.0, 0.8333, 0.3513], ["N", 1.0, 0.3333, 0.3513], ["H", 0.3333, 1.0, 0.3303], ["H", 0.1667, 0.1667, 0.3303], ["H", 0.3333, 0.5, 0.3303], ["H", 0.5, 0.8333, 0.3303], ["H", 0.6667, 0.6667, 0.3303], ["H", 0.6667, 0.1667, 0.3303], ["H", 0.8333, 0.5, 0.3303], ["H", 0.0, 0.8333, 0.3303], ["H", 1.0, 0.3333, 0.3303], ["Ga", 0.9975, 0.4934, 0.9979], ["Ga", 0.167, 0.8318, 0.0016], ["Ga", 0.9983, 0.999, 0.9992], ["Ga", 0.169, 0.345, 0.9997], ["Ga", 0.3346, 0.6591, 0.0021], ["Ga", 0.3353, 0.1652, 0.0062], ["Ga", 0.5138, 0.4935, 0.9968], ["Ga", 0.654, 0.8211, 0.0018], ["Ga", 0.5042, 0.9951, 0.9986], ["Ga", 0.6704, 0.3221, 0.999], ["Ga", 0.8376, 0.6657, 0.9994], ["Ga", 0.8343, 0.1612, 0.9984], ["N", 0.1662, 0.6615, 0.0125], ["N", 0.3382, 0.999, 0.0133], ["N", 0.1688, 0.1719, 0.0121], ["N", 0.346, 0.4979, 0.0128], ["N", 0.4929, 0.8294, 0.0153], ["N", 0.5052, 0.3277, 0.0137], ["N", 0.6702, 0.6629, 0.013], ["N", 0.8269, 0.9906, 0.0125], ["N", 0.6688, 0.158, 0.0138], ["N", 0.8315, 0.4957, 0.0131], ["N", 0.0025, 0.8363, 0.0135], ["N", 0.9973, 0.3288, 0.0133], ["Ga", 0.1658, 0.6649, 0.0532], ["Ga", 0.3351, 0.9988, 0.054], ["Ga", 0.1655, 0.1677, 0.0536], ["Ga", 0.336, 0.4995, 0.0532], ["Ga", 0.4992, 0.8337, 0.0545], ["Ga", 0.5029, 0.3349, 0.0538], ["Ga", 0.6674, 0.6657, 0.0531], ["Ga", 0.8319, 0.9992, 0.0529], ["Ga", 0.6672, 0.1657, 0.0532], ["Ga", 0.8328, 0.4993, 0.0528], ["Ga", 0.9992, 0.8335, 0.0534], ["Ga", 0.9985, 0.3327, 0.0532], ["N", 0.0, 0.5, 0.0668], ["N", 0.1667, 0.8333, 0.0668], ["N", 0.0, 0.0, 0.0668], ["N", 0.1667, 0.3333, 0.0668], ["N", 0.3333, 0.6667, 0.0668], ["N", 0.3333, 0.1667, 0.0668], ["N", 0.5, 0.5, 0.0668], ["N", 0.6667, 0.8333, 0.0668], ["N", 0.5, 0.0, 0.0668], ["N", 0.6667, 0.3333, 0.0668], ["N", 0.8333, 0.6667, 0.0668], ["N", 0.8333, 0.1667, 0.0668], ["Ga", 0.0, 0.5, 0.1072], ["Ga", 0.1667, 0.8333, 0.1072], ["Ga", 0.0, 0.0, 0.1072], ["Ga", 0.1667, 0.3333, 0.1072], ["Ga", 0.3333, 0.6667, 0.1072], ["Ga", 0.3333, 0.1667, 0.1072], ["Ga", 0.5, 0.5, 0.1072], ["Ga", 0.6667, 0.8333, 0.1072], ["Ga", 0.5, 0.0, 0.1072], ["Ga", 0.6667, 0.3333, 0.1072], ["Ga", 0.8333, 0.6667, 0.1072], ["Ga", 0.8333, 0.1667, 0.1072], ["N", 0.1667, 0.6667, 0.1204], ["N", 0.3333, 1.0, 0.1204], ["N", 0.1667, 0.1667, 0.1204], ["N", 0.3333, 0.5, 0.1204], ["N", 0.5, 0.8333, 0.1204], ["N", 0.5, 0.3333, 0.1204], ["N", 0.6667, 0.6667, 0.1204], ["N", 0.8333, 1.0, 0.1204], ["N", 0.6667, 0.1667, 0.1204], ["N", 0.8333, 0.5, 0.1204], ["N", 0.0, 0.8333, 0.1204], ["N", 1.0, 0.3333, 0.1204], ["Ga", 0.1667, 0.6667, 0.1607], ["Ga", 0.3333, 1.0, 0.1607], ["Ga", 0.1667, 0.1667, 0.1607], ["Ga", 0.3333, 0.5, 0.1607], ["Ga", 0.5, 0.8333, 0.1607], ["Ga", 0.5, 0.3333, 0.1607], ["Ga", 0.6667, 0.6667, 0.1607], ["Ga", 0.8333, 1.0, 0.1607], ["Ga", 0.6667, 0.1667, 0.1607], ["Ga", 0.8333, 0.5, 0.1607], ["Ga", 0.0, 0.8333, 0.1607], ["Ga", 1.0, 0.3333, 0.1607], ["N", 0.0, 0.5, 0.174], ["N", 0.1667, 0.8333, 0.174], ["N", 0.0, 0.0, 0.174], ["N", 0.1667, 0.3333, 0.174], ["N", 0.3333, 0.6667, 0.174], ["N", 0.3333, 0.1667, 0.174], ["N", 0.5, 0.5, 0.174], ["N", 0.6667, 0.8333, 0.174], ["N", 0.5, 0.0, 0.174], ["N", 0.6667, 0.3333, 0.174], ["N", 0.8333, 0.6667, 0.174], ["N", 0.8333, 0.1667, 0.174], ["Ga", 0.0, 0.5, 0.2143], ["Ga", 0.1667, 0.8333, 0.2143], ["Ga", 0.0, 0.0, 0.2143], ["Ga", 0.1667, 0.3333, 0.2143], ["Ga", 0.3333, 0.6667, 0.2143], ["Ga", 0.3333, 0.1667, 0.2143], ["Ga", 0.5, 0.5, 0.2143], ["Ga", 0.6667, 0.8333, 0.2143], ["Ga", 0.5, 0.0, 0.2143], ["Ga", 0.6667, 0.3333, 0.2143], ["Ga", 0.8333, 0.6667, 0.2143], ["Ga", 0.8333, 0.1667, 0.2143], ["N", 0.1667, 0.6667, 0.2275], ["N", 0.3333, 1.0, 0.2275], ["N", 0.1667, 0.1667, 0.2275], ["N", 0.3333, 0.5, 0.2275], ["N", 0.5, 0.8333, 0.2275], ["N", 0.5, 0.3333, 0.2275], ["N", 0.6667, 0.6667, 0.2275], ["N", 0.8333, 1.0, 0.2275], ["N", 0.6667, 0.1667, 0.2275], ["N", 0.8333, 0.5, 0.2275], ["N", 0.0, 0.8333, 0.2275], ["N", 1.0, 0.3333, 0.2275], ["H", 0.3333, 1.0, 0.2486], ["H", 0.1667, 0.1667, 0.2486], ["H", 0.3333, 0.5, 0.2486], ["H", 0.5, 0.8333, 0.2486], ["H", 0.6667, 0.6667, 0.2486], ["H", 0.6667, 0.1667, 0.2486], ["H", 0.8333, 0.5, 0.2486], ["H", 0.0, 0.8333, 0.2486], ["H", 1.0, 0.3333, 0.2486], ["O", 0.2598, 0.3325, 0.8877], ["O", 0.4158, 0.1241, 0.7578], ["N", 0.5488, 0.5206, 0.6152], ["O", 0.179, 0.8619, 0.9651], ["O", 0.9935, 0.0223, 0.6185], ["Zn", 0.8838, 0.339, 0.8675], ["O", 0.6602, 0.1222, 0.914], ["O", 0.9561, 0.5038, 0.9619], ["O", 0.5897, 0.0286, 0.8054], ["O", 0.0417, 0.1932, 0.6626], ["O", 0.3845, 0.2191, 0.6245], ["Si", 0.119, 0.3522, 0.6792], ["Zn", 0.6303, 0.1909, 0.8247], ["N", 0.6493, 0.2682, 0.9613], ["O", 0.9374, 0.8405, 0.765], ["Zn", 0.3793, 0.6725, 0.7425], ["O", 0.1882, 0.9291, 0.8669], ["Si", 0.1012, 0.2115, 0.7376], ["Zn", 0.3058, 0.0954, 0.7229], ["Zn", 0.1937, 0.7994, 0.7164], ["N", 0.8311, 0.158, 0.9591], ["O", 0.4821, 0.2691, 0.9206], ["O", 0.8545, 0.164, 0.6198], ["N", 0.9658, 0.8607, 0.6645], ["O", 0.375, 0.9632, 0.7054], ["Si", 0.604, 0.3672, 0.942], ["Zn", 0.8448, 0.5334, 0.8387], ["Si", 0.8753, 0.2475, 0.7607], ["Zn", 0.7542, 0.4775, 0.7866], ["Zn", 0.3637, 0.4373, 0.7163], ["O", 0.0867, 0.9094, 0.8112], ["O", 0.4976, 0.1021, 0.6603], ["Si", 0.003, 0.1726, 0.6294], ["Si", 0.492, 0.3256, 0.82], ["N", 0.5384, 0.977, 0.96], ["O", 0.1267, 0.7675, 0.7697], ["Zn", 0.267, 0.9766, 0.824], ["O", 0.457, 0.9692, 0.875], ["O", 0.3671, 0.5696, 0.861], ["Zn", 0.2089, 0.5318, 0.6301], ["Zn", 0.5254, 0.0359, 0.7685], ["Si", 0.0136, 0.7928, 0.7883], ["N", 0.4531, 0.8361, 0.6633], ["N", 0.7038, 0.1543, 0.7491], ["O", 0.8146, 0.876, 0.7205], ["O", 0.7598, 0.4891, 0.925], ["N", 0.6701, 0.3885, 0.8221], ["O", 0.6309, 0.6863, 0.6616], ["Zn", 0.74, 0.5932, 0.8925], ["O", 0.116, 0.8718, 0.6159], ["Si", 0.6268, 0.0632, 0.8827], ["O", 0.4212, 0.1598, 0.8275], ["Si", 0.3769, 0.5301, 0.8267], ["Si", 0.4096, 0.1865, 0.6591], ["Zn", 0.4087, 0.7048, 0.8903], ["N", 0.1015, 0.0615, 0.7268], ["N", 0.5532, 0.4682, 0.96], ["Si", 0.6938, 0.4179, 0.6795], ["O", 0.6956, 0.1939, 0.8622], ["O", 0.6878, 0.9583, 0.8762], ["Si", 0.4942, 0.8176, 0.9467], ["O", 0.7757, 0.5842, 0.6881], ["Zn", 0.7501, 0.0283, 0.7227], ["Si", 0.2252, 0.5318, 0.9398], ["Si", 0.4836, 0.2948, 0.7589], ["O", 0.2211, 0.4379, 0.8145], ["O", 0.2385, 0.727, 0.8823], ["Zn", 0.1004, 0.4989, 0.732], ["Si", 0.6722, 0.1358, 0.9478], ["Si", 0.136, 0.4047, 0.7855], ["N", 0.3483, 0.6992, 0.6144], ["O", 0.0045, 0.4011, 0.6749], ["O", 0.9018, 0.6434, 0.8024], ["O", 0.0719, 0.2288, 0.925], ["O", 0.8997, 0.3818, 0.7369], ["Si", 0.7327, 0.8755, 0.8989], ["Si", 0.5396, 0.3761, 0.6275], ["Zn", 0.0779, 0.0319, 0.6847], ["Si", 0.2944, 0.899, 0.8846], ["N", 0.1558, 0.3394, 0.7124], ["N", 0.0494, 0.6846, 0.9212], ["Si", 0.4844, 0.8307, 0.6298], ["N", 0.5652, 0.7816, 0.9165], ["O", 0.011, 0.0534, 0.9637], ["Si", 0.936, 0.1077, 0.9426], ["Si", 0.7245, 0.3091, 0.7349], ["O", 0.6253, 0.8065, 0.6167], ["Si", 0.1066, 0.3245, 0.8971], ["N", 0.126, 0.4836, 0.9091], ["O", 0.4807, 0.6345, 0.7143], ["O", 0.8668, 0.6886, 0.9621], ["N", 0.3072, 0.7159, 0.9442], ["Si", 0.2488, 0.7355, 0.7806], ["Zn", 0.6784, 0.1805, 0.6356], ["Si", 0.9779, 0.8608, 0.6303], ["Zn", 0.6724, 0.7249, 0.699], ["O", 0.1763, 0.3025, 0.7654], ["Si", 0.6609, 0.6836, 0.6301], ["O", 0.9327, 0.1549, 0.7427], ["Zn", 0.5564, 0.6128, 0.9372], ["O", 0.5353, 0.5063, 0.8922], ["O", 0.1368, 0.3004, 0.6146], ["Si", 0.0755, 0.5967, 0.894], ["N", 0.2092, 0.5678, 0.7687], ["N", 0.9423, 0.5342, 0.8712], ["N", 0.8106, 0.7872, 0.8854], ["O", 0.0117, 0.6385, 0.6674], ["N", 0.0122, 0.785, 0.7146], ["O", 0.9962, 0.2602, 0.8732], ["O", 0.4807, 0.6695, 0.811], ["O", 0.4499, 0.3453, 0.788], ["Zn", 0.3582, 0.3335, 0.9253], ["Si", 0.9633, 0.8875, 0.733], ["Zn", 0.9978, 0.8642, 0.8756], ["O", 0.3933, 0.8321, 0.762], ["O", 0.642, 0.3214, 0.6138], ["O", 0.2608, 0.4711, 0.6641], ["O", 0.6521, 0.0411, 0.6924], ["N", 0.5389, 0.3604, 0.6626], ["N", 0.4303, 0.4155, 0.8385], ["O", 0.672, 0.3096, 0.7036], ["Si", 0.406, 0.4459, 0.8716], ["O", 0.1692, 0.4589, 0.9698], ["Si", 0.9618, 0.4872, 0.6529], ["O", 0.5403, 0.7354, 0.9695], ["Zn", 0.366, 0.6619, 0.6825], ["N", 0.9615, 0.3226, 0.7887], ["Zn", 0.4934, 0.8426, 0.8133], ["Si", 0.943, 0.7199, 0.6835], ["O", 0.2882, 0.7942, 0.8121], ["O", 0.2934, 0.929, 0.917], ["Si", 0.4925, 0.9783, 0.683], ["O", 0.2362, 0.6547, 0.7113], ["N", 0.8247, 0.7312, 0.6166], ["O", 0.5473, 0.9907, 0.6153], ["O", 0.8408, 0.9892, 0.9204], ["Si", 0.9073, 0.5926, 0.9436], ["O", 0.4047, 0.3089, 0.7314], ["N", 0.0183, 0.4914, 0.6211], ["O", 0.3473, 0.4987, 0.9318], ["N", 0.6601, 0.3882, 0.7543], ["O", 0.2792, 0.1304, 0.6784], ["Si", 0.2065, 0.7991, 0.9383], ["O", 0.7902, 0.3937, 0.6566]]}, "definitions": "The barrier for holes is the channel's valence edge less the insulator's, and that for electrons is the insulator's conduction edge less the channel's. By our own rule, the glass's valence edge passes over one filled level for every 20 anions, which in oxides usually puts it 0.2 to 0.7 eV under the highest, and with nitrogen can put it further. Its conduction edge passes over up to as many empty levels that are spread over fewer than ten atoms.", "run_times": ["r²SCAN and HSE06 on the channel's crystal (4 atoms): 11 s on 16 vCPUs (Intel Xeon).", "melt, quench and vibrations of the glass with PET-MAD, 6 runs (127 atoms): 2,992 to 5,861 s each on 4 vCPUs (AMD EPYC).", "r²SCAN relaxation of the glass in the DFT code, 6 runs (127 atoms): 244 to 773 s each on 16 vCPUs (AMD EPYC, Intel Xeon).", "levels of the glass in the DFT code, once with HSE06 and twice with dielectric-dependent PBE0, 6 runs (127 atoms): 293 to 656 s each on 16 vCPUs (AMD EPYC, Intel Xeon).", "melt and quench of the insulator on the channel with PET-MAD, 10 runs (312 atoms): 905 to 1,688 s each on 16 vCPUs (AMD EPYC, Intel Xeon).", "r²SCAN relaxation of the stack in the DFT code, 10 runs (402 atoms): 441 to 1,373 s each on 16 vCPUs (AMD EPYC, Intel Xeon)."]}